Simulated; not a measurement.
{"formula": "SbSI", "space_group": "Pnma", "property": "the elastic constants, and the bulk, shear and Young's moduli, in a hybrid", "method": {"name": "small strains in a hybrid, starting from the crystal as relaxed in r²SCANh", "program": "dft", "run_in": "r²SCANh", "as_run": ["The DFT code strained the relaxed crystal in r²SCANh. Its stresses are corrected for a coarse k-mesh by runs of r²SCAN."], "by_quantity": ["elastic constant C₁₁, elastic constant C₁₂, elastic constant C₁₃, elastic constant C₃₃, elastic constant C₄₄, elastic constant C₆₆: r²SCANh; from a calculation that gave no moduli"], "in_general": "The crystal is strained slightly along each independent direction, in the hybrid that relaxed it and its own magnetic order. Each cell's atoms are relaxed on a coarse k-mesh, and r²SCAN's change of stress on a fine one corrects for that, except in a magnetic or correlated insulator, or where a strain nearly closes r²SCAN's gap. The moduli are Hill's means at 0 K. The DFT code relaxes the crystal and each strained cell's atoms, and gives the stresses. Our own scripts combine them and fit the constants."}, "notes": ["The DFT code strained the relaxed crystal in r²SCANh. Its stresses are corrected for a coarse k-mesh by runs of r²SCAN."], "caution": "Some of these results are doubtful; see the notes after them.", "structure": {"cell": {"a": 8.871, "b": 4.102, "c": 10.489}, "sites": [["Sb", "4c", 0.1071, 0.25, 0.1243], ["S", "4c", 0.3487, 0.25, 0.4605], ["I", "4c", 0.0153, 0.25, 0.6795]], "relaxed_in": "r²SCANh", "starting_structure": "a measured one from the Crystallography Open Database"}, "values": {"bulk_modulus_in_GPa": null, "shear_modulus_in_GPa": null, "Young's_modulus_in_GPa": null}, "notes_on_the_results": {"notes": ["Elastic constants in GPa (atoms relaxed under strains of about 1%, x along a and y in the plane of a and b): C₁₁ = 20.0, C₁₂ = 5.9, C₁₃ = 5.8, C₂₂ = 58.9, C₂₃ = 7.4, C₃₃ = 20.3, C₄₄ = 12.8, C₅₅ = 4.5, C₆₆ = −1.5.", "The crystal is mechanically unstable, and has no moduli: the strain ε₆ lowers its energy. That strain's stiffness is so near zero that a small error could reverse this."], "on_the_method": {"caveats": ["The crystal is mechanically unstable, and has no moduli: the strain ε₆ lowers its energy. That strain's stiffness is so near zero that a small error could reverse this."]}}, "run_times": {"this_calculation": ["r²SCAN relaxation in a fixed cell for the elastic constants, 7 runs (12 atoms, 60 k-points): from 22 s (6 steps) to 52 s (7 steps) on 16 vCPUs, summing to 4.7 min.", "r²SCANh relaxation in a fixed cell for the elastic constants, 6 runs (12 atoms, 20 k-points): from 3.8 min (4 steps) to 11 min (10 steps) on 16 vCPUs, summing to 42 min.", "r²SCAN single point for the elastic constants, 12 runs (12 atoms): from 5 s (20 k-points) to 13 s (60 k-points) on 4 vCPUs (AMD EPYC), summing to 1.8 min.", "Together these used 13 vCPU-hours."]}}